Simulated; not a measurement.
{"formula": "BaBiO(BO3)", "space_group": "Pnma", "property": "relaxed structure and formation energy", "method": {"name": "r²SCAN", "program": "dft", "known_error": "On oxides and halides in our tests, it missed measured formation enthalpies by 0.07 eV per atom and volumes by 1% on average. Its competing phases and elements may have used any of our builds. Put on one zero, their energies agreed within 0.13 meV per atom in nine of ten, but about one magnetic run in fifty ended in another state."}, "notes": ["A learned potential took the relaxation's first steps, and DFT finished it. No distortion of lower symmetry was looked for, except any that an order of spins or orbitals brings, so the crystal may be unstable against one.", "The values with spin–orbit coupling rest on a further run, with no atom moved. All the others leave it out. In our tests on four compounds of Pb, formation energies lay 0.12 eV per atom below measured enthalpies on average without the coupling, and 0.03 below with it.", "The hull is built from a list of measured and predicted phases of these elements, in the same method. Most of those were relaxed by a learned potential and then loosely by DFT, which in a few left the potential's cell as it was.", "Without spin–orbit coupling, which lowers free atoms of Tl, Pb, Bi and Po, the cohesive energy is too high.", "A label such as O1 counts that element's sites, in the structure's order.", "The formation energy is relative to bcc Ba, rhombohedral Bi, α-rhombohedral B and O₂ molecules.", "Our list of phases has no other structure of this formula, so none was compared.", "With spin–orbit coupling a gap in r²SCAN is usually too narrow, so it needn't be nearer the real one than the gap without."], "values": {"formation_energy_eV_per_atom": -2.4, "energy_above_hull_meV_per_atom": 0, "cohesive_energy_eV_per_atom": 5.52, "band_gap_eV": 4.16, "gap_is_direct": false, "least_direct_gap_eV": 4.19, "density_g_per_cm3": 6.46, "volume_Å3_per_atom": 15.45, "magnetic_order": "none", "formation_energy_with_spin_orbit_eV_per_atom": -2.347, "band_gap_with_spin_orbit_eV": 3.94, "least_direct_gap_with_spin_orbit_eV": 3.98, "dimensions_of_bonding": 3, "is_polar": false, "nearest_neighbours_Å": {"B–O": 1.37, "Bi–O": 2.0, "Ba–O": 2.7}, "neighbours": {"Ba": "9 O at 2.70 to 2.99 Å", "Bi": "5 O (1 at 2.00, 2 at 2.26 and 2 at 2.59 Å)", "B": "3 O (2 at 1.37 and 1 at 1.39 Å)", "O1": "1 B at 1.39 Å, 2 Bi at 2.59 Å and 2 Ba at 2.80 and 2.81 Å", "O2": "1 Bi at 2.00 Å and 3 Ba (1 at 2.70 and 2 at 2.82 Å)", "O3": "1 B at 1.37 Å, 1 Bi at 2.26 Å (B–O–Bi 99°) and 2 Ba at 2.89 and 2.99 Å"}, "shortest_distances_of_other_pairs_Å": {"Bi–B": 2.82, "Ba–Bi": 3.61}, "lowest_mixture_of_other_formulas": [{"formula": "Ba3Bi(BO3)3", "space_group": "R-3", "share_of_atoms": 0.762, "formation_energy_eV_per_atom": -2.728, "structure_is_by_analogy": true}, {"formula": "Bi2O3", "space_group": "P2_1/c", "share_of_atoms": 0.238, "formation_energy_eV_per_atom": -1.284, "structure_is_from": "the Materials Project"}], "energy_above_that_mixture_meV_per_atom": -16}, "structure": {"cell": {"a": 8.648, "b": 5.15, "c": 9.715}, "sites": [["Ba", "4c", 0.0069, 0.25, 0.184], ["Bi", "4c", 0.1936, 0.25, 0.562], ["B", "4c", 0.2987, 0.25, 0.9429], ["O", "4c", 0.311, 0.25, 0.0853], ["O", "4c", 0.4241, 0.25, 0.5839], ["O", "8d", 0.2066, 0.5141, 0.3771]], "relaxed_in": "r²SCAN", "before_relaxation": {"source": "a calculated one from the Materials Project", "space_group": "Pnma", "cell": {"a": 8.817, "b": 5.202, "c": 9.864}, "sites": [["Ba", "4c", 0.0084, 0.25, 0.183], ["Bi", "4c", 0.1951, 0.25, 0.5613], ["B", "4c", 0.3001, 0.25, 0.9439], ["O", "4c", 0.3119, 0.25, 0.0854], ["O", "4c", 0.4254, 0.25, 0.5839], ["O", "8d", 0.2064, 0.5135, 0.3773]]}}, "notes_on_the_results": {"notes": ["Through its 9 O, Ba shares faces with 2 Ba and 1 Bi, edges with 2 Ba and 3 Bi, and corners with 2 Ba, 2 Bi and 6 B. Through its 5 O, Bi shares a face with 1 Ba, edges with 3 Ba and 2 B, and corners with 2 Ba and 2 Bi (Bi–O–Bi 170°). Through its 3 O, B shares edges with 2 Bi, and corners with 6 Ba.", "The relaxed crystal is itself among the listed phases, one from the Materials Project, and the Materials Project or the COD lists a sample in its space group.", "No moments survive from a start with parallel spins.", "The band gap is indirect, from a point near k = (0.04, 0.04, 0.17) to a point near k = (0.3, 0, 0). At their nearest, the two edges' k-points lie 0.22 Å⁻¹ apart. The least direct gap lies at a point near k = (0.25, 0, 0). Here k is in the reciprocal axes of the conventional cell.", "Without spin–orbit coupling, a wide gap in r²SCAN of an oxide of Bi is typically within about 10% of the measured edge of absorption."]}, "run_times": {"relaxation_and_ground_state": ["r²SCAN single point, 2 runs (28 atoms): 11 s (16 k-points) and 28 s (24 k-points, spin-polarised) on 4 vCPUs (AMD EPYC).", "r²SCAN single point (28 atoms, 90 k-points): 13 s on 16 vCPUs (AMD EPYC).", "r²SCAN relaxation (28 atoms, 24 k-points, 5 steps): 11 s on 16 vCPUs (AMD EPYC).", "r²SCAN single point with band energies, 2 runs (28 atoms, 24 k-points): 9 s (bands at 14 k-points) and 11 s (bands at 36 k-points) on 16 vCPUs (AMD EPYC).", "r²SCAN single point with band energies (28 atoms, 24 k-points, bands at 8 k-points): 19 s on 4 vCPUs (AMD EPYC).", "r²SCAN+SOC single point with band energies, 2 runs (28 atoms, 16 k-points): 23 s (with a search for the band edges over many further k-points) and 25 s (bands at 15 k-points) on 16 vCPUs (AMD EPYC).", "Together these used 28 vCPU-minutes."]}}